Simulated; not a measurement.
{"material": "amorphous SiO₂/largely crystalline HfO₂ with an oxide layer of 75% Ti and 25% Pm", "family": "dipole layers between amorphous silica and largely crystalline hafnia", "design": {"dopant": "Ti", "codopant": "Pm", "share": 25}, "added_cations_1e14_per_cm2": {"Pm": 1.81, "Ti": 5.44}, "method": "Learned potentials made this structure. NEP89 quenched the two films, and PET-MAD relaxed them, and then, with every mass set to 25 u, melted the middle of the stack at 5000 K, held it at 3200 K for 4.5 ps, cooled it to 1400 K in 9 ps and then to 100 K, and relaxed it. r²SCAN in our DFT code at 500 eV (PAW, Γ point, dipole correction) then relaxed it for up to 12 steps, towards 0.12 eV/Å. Atoms tagged 0 stayed where the potentials put them, and those tagged 2 moved as one body. The undoped stacks' and crystalline oxides' values were calculated beforehand in our DFT code, with the same PAW files. A threshold shift is the vacuum step of a blank, which is the same stack with a layer of HfO₂, less this stack's. The learned potential is poor for open 4f shells, so it melted La in place of Pm, and only the DFT relaxation tells the two apart. There Pm is trivalent, with its 4f electrons held in the core, so their levels are left out of the gap.", "check_against_measurements": "This method missed its check: for six elements, differences between mean shifts were 0.32 V off, where 0.25 was allowed and predicting no change gives 0.44. That supports a large change's direction, and not its size. The other quantities are unchecked. No measured shift was compared for Pm. Measured with Ti alone, in other stacks: about +0.25 V for 1 nm of its oxide (Maeng et al., Applied Physics Letters 96, 082905, 2010).", "limits": "There is no silicon channel, gate metal or fixed charge, and the layer was put at the interface by hand. The potentials have no explicit long-range electrostatics. PET-MAD's energies favour large dipoles more than r²SCAN's do, so it probably exaggerates differences between layers. The slab's free faces can set its gap. The melt's height is fixed by an assumed volume for each oxide, which the added thickness mostly repeats.", "note": "This is one small glass. Its step scatters from glass to glass by 0.6 to 1.2 V, depending on the layer, so only the mean of many is a prediction. A state's shares are as our DFT code divides it among the atoms, and another division would give other shares.", "caution": "Some of these results are doubtful; see the notes after them.", "zero_of_the_shifts": "The blank only adds HfO₂ to HfO₂, which should shift nothing, yet its vacuum step lies 0.26 ± 0.05 V from that of the stack with no layer, for an unknown cause. So the zero of these shifts is unsure by about that much, and those from the blank were mostly more negative than the measured ones. This layer's mean shift is negative from the blank and positive from the stack with no layer, so the calculation doesn't show which way it moves a threshold.", "threshold_shift_of_all_cells_V": {"mean": -0.133, "standard_error": 0.073, "cells": 127, "mean_from_the_stack_with_no_layer": 0.135}, "r2SCAN": {"vacuum_step_hafnia_less_silica_eV": -1.078, "slab_gap_eV": 3.126, "highest_filled_state_shares": {"O": 0.95, "Si": 0.0, "Hf": 0.04, "Ti": 0.01, "Pm": 0.0}, "lowest_empty_state_shares": {"O": 0.22, "Si": 0.0, "Hf": 0.02, "Ti": 0.75, "Pm": 0.0}, "threshold_shift_V": -0.612, "largest_force_left_eV_per_angstrom": 0.513, "dopants": {"Pm": {"effective_coordination_number": 4.38, "oxygen_bond_angstrom": 2.31, "share_of_its_oxygens_on_Si": 0.3, "share_of_its_oxygens_on_Hf": 0.6}, "Ti": {"effective_coordination_number": 4.49, "oxygen_bond_angstrom": 1.879, "share_of_its_oxygens_on_Si": 0.26, "share_of_its_oxygens_on_Hf": 0.57}}, "Si_O_Si_bridges": 44, "oxygens_on_one_Si": 8, "O_O_bonds": 0}, "structure_from_the_learned_potentials": {"cell_angstrom": [10.5, 10.5, 29.0], "elements": "O O O O O O O O O Si O O Si Si O Si Si Si O O O O O O O Si O O O O O Si O O O O O O O O O O Si Si Si O Si O O O Si O O O Si Si O O Si Si Si O Si O Si Si O O Si O Si Si O Hf O O O O O O O Hf Hf O O O Hf Hf O Hf O O O Hf Hf O Hf O O O Hf O O O O O O Hf O O O O Hf O O Hf O Hf Hf O O O O Hf O Hf O O O O O Hf O Hf Hf O Hf Hf O Hf O Hf O O O Ti O O O O O Ti Pm Ti Ti Pm O O O O Ti O Ti O O O O", "tags": "10010001001010111010110111011000110111100011001000000010111011111011000022212112122111212112221111111212121121222111112212211211122222122122212211111111111111111111111", "positions_angstrom": [[0.911, 1.028, 10.216], [7.977, 2.748, 6.88], [0.426, 9.484, 7.462], [0.403, 9.607, 12.168], [2.584, 2.646, 5.752], [4.185, 0.449, 6.213], [9.515, 9.741, 5.275], [1.715, 5.507, 9.967], [2.039, 4.202, 7.778], [7.746, 1.691, 8.075], [9.134, 0.954, 11.702], [6.371, 1.012, 7.618], [2.174, 0.409, 9.385], [0.568, 9.525, 5.836], [5.83, 5.898, 16.135], [5.191, 4.617, 9.506], [1.642, 5.8, 11.548], [9.56, 9.828, 8.25], [3.75, 0.579, 9.719], [1.297, 8.131, 5.338], [8.598, 6.01, 10.172], [2.074, 9.344, 10.028], [8.597, 4.931, 5.638], [7.84, 4.775, 12.393], [7.523, 2.291, 9.54], [3.724, 4.839, 13.736], [0.085, 3.268, 6.25], [8.612, 7.286, 12.366], [5.484, 5.128, 11.037], [8.351, 9.051, 7.494], [9.152, 0.88, 8.08], [5.559, 10.349, 6.871], [5.287, 4.347, 13.447], [0.047, 5.593, 12.003], [2.138, 6.81, 7.514], [9.671, 9.561, 9.829], [6.04, 0.379, 10.339], [6.366, 2.656, 11.807], [2.648, 4.891, 12.479], [9.245, 4.48, 8.222], [2.243, 1.184, 7.905], [7.773, 6.522, 7.589], [8.935, 5.843, 11.729], [2.93, 8.728, 11.328], [9.147, 3.828, 6.714], [1.614, 5.299, 5.455], [6.275, 4.257, 12.162], [8.038, 7.598, 5.253], [1.598, 0.23, 5.502], [6.657, 4.666, 8.849], [1.607, 3.85, 6.26], [4.051, 5.562, 8.772], [10.165, 6.702, 6.618], [6.602, 9.758, 5.732], [6.126, 2.02, 10.315], [1.216, 6.734, 6.179], [3.23, 3.907, 14.943], [6.952, 7.659, 17.86], [4.889, 9.91, 9.652], [2.69, 1.112, 6.335], [5.23, 6.909, 15.004], [2.12, 7.338, 11.743], [7.632, 7.834, 13.533], [3.214, 9.322, 12.815], [10.314, 0.036, 11.006], [8.066, 5.465, 8.77], [4.948, 2.99, 9.647], [4.434, 8.66, 10.597], [8.619, 6.443, 6.217], [5.19, 9.317, 8.103], [2.451, 5.576, 8.527], [8.099, 9.102, 5.882], [5.506, 4.059, 21.93], [4.037, 7.559, 23.317], [2.741, 2.312, 23.692], [1.651, 2.559, 16.29], [5.183, 9.309, 23.743], [6.804, 5.951, 19.943], [9.427, 7.492, 18.016], [8.036, 4.06, 21.74], [4.368, 0.122, 16.394], [6.623, 5.809, 22.221], [1.372, 2.312, 22.217], [1.582, 2.312, 20.071], [9.961, 9.166, 16.341], [0.882, 5.588, 16.27], [1.373, 9.311, 22.215], [0.151, 5.794, 18.336], [10.434, 2.309, 23.744], [2.888, 0.754, 19.611], [4.424, 7.827, 18.351], [2.742, 9.314, 23.69], [2.74, 5.815, 23.691], [4.036, 0.559, 23.32], [8.136, 4.125, 19.538], [1.183, 4.004, 18.265], [2.91, 3.984, 19.58], [3.429, 2.141, 17.972], [1.597, 5.76, 20.045], [4.235, 2.511, 20.139], [5.573, 9.455, 17.545], [2.786, 7.561, 21.733], [7.42, 9.61, 16.253], [5.181, 5.808, 23.743], [1.438, 7.495, 18.204], [7.991, 5.812, 23.696], [6.921, 2.25, 20.103], [5.448, 2.112, 18.528], [0.256, 4.061, 21.931], [8.563, 7.423, 14.841], [0.257, 7.561, 21.93], [10.435, 9.31, 23.743], [9.287, 7.56, 23.323], [1.943, 9.293, 20.011], [9.363, 2.225, 16.419], [5.41, 5.962, 18.294], [9.363, 5.795, 19.939], [0.35, 9.234, 18.387], [4.035, 4.058, 23.321], [8.037, 0.56, 21.738], [9.536, 9.258, 19.891], [7.993, 2.312, 23.698], [8.038, 7.559, 21.739], [0.312, 2.122, 17.931], [4.152, 5.715, 19.891], [6.624, 2.311, 22.223], [6.979, 9.312, 20.048], [9.641, 0.078, 14.378], [6.414, 4.012, 18.259], [2.786, 0.561, 21.734], [5.508, 0.561, 21.931], [9.289, 0.559, 23.321], [0.258, 0.56, 21.927], [1.372, 5.812, 22.217], [2.875, 7.38, 19.629], [5.183, 2.309, 23.747], [6.624, 9.31, 22.22], [8.182, 0.559, 19.606], [5.51, 7.559, 21.93], [9.286, 4.06, 23.324], [7.992, 9.313, 23.696], [8.145, 7.6, 19.677], [2.784, 4.061, 21.736], [10.434, 5.811, 23.745], [1.451, 0.434, 18.133], [8.401, 8.11, 16.536], [7.413, 9.398, 13.249], [3.846, 6.356, 14.326], [3.558, 4.894, 17.664], [2.162, 9.233, 15.365], [8.929, 4.663, 17.692], [8.279, 0.53, 13.286], [0.536, 8.52, 14.071], [8.843, 0.486, 16.061], [3.672, 1.923, 15.994], [7.397, 3.696, 16.009], [5.379, 2.577, 16.368], [4.981, 8.412, 15.544], [6.865, 0.707, 18.021], [4.646, 0.029, 19.014], [3.643, 9.806, 14.675], [9.461, 0.346, 17.965], [2.128, 4.367, 16.484], [9.343, 2.454, 19.392], [7.626, 1.498, 14.683], [3.408, 1.1, 14.389], [6.265, 7.017, 13.719]]}, "structure_after_r2SCAN": {"cell_angstrom": [10.5, 10.5, 29.0], "elements": "O O O O O O O O O Si O O Si Si O Si Si Si O O O O O O O Si O O O O O Si O O O O O O O O O O Si Si Si O Si O O O Si O O O Si Si O O Si Si Si O Si O Si Si O O Si O Si Si O Hf O O O O O O O Hf Hf O O O Hf Hf O Hf O O O Hf Hf O Hf O O O Hf O O O O O O Hf O O O O Hf O O Hf O Hf Hf O O O O Hf O Hf O O O O O Hf O Hf Hf O Hf Hf O Hf O Hf O O O Ti O O O O O Ti Pm Ti Ti Pm O O O O Ti O Ti O O O O", "tags": "10010001001010111010110111011000110111100011001000000010111011111011000022212112122111212112221111111212121121222111112212211211122222122122212211111111111111111111111", "positions_angstrom": [[0.909, 1.076, 10.183], [7.977, 2.748, 6.88], [0.426, 9.484, 7.462], [0.266, 9.789, 12.189], [2.584, 2.646, 5.752], [4.185, 0.449, 6.213], [9.515, 9.741, 5.275], [1.652, 5.599, 9.918], [2.039, 4.202, 7.778], [7.746, 1.691, 8.075], [9.052, 1.15, 11.432], [6.371, 1.012, 7.618], [2.16, 0.44, 9.37], [0.568, 9.525, 5.836], [5.525, 6.703, 15.93], [5.188, 4.639, 9.491], [1.57, 5.94, 11.489], [9.56, 9.828, 8.25], [3.735, 0.6, 9.719], [1.297, 8.131, 5.338], [8.54, 6.047, 10.178], [2.022, 9.364, 9.892], [8.597, 4.931, 5.638], [7.782, 4.897, 12.439], [7.483, 2.325, 9.514], [3.632, 5.126, 13.608], [0.085, 3.268, 6.25], [8.591, 7.401, 12.372], [5.466, 5.176, 11.011], [8.351, 9.051, 7.494], [9.152, 0.88, 8.08], [5.559, 10.349, 6.871], [5.208, 4.546, 13.427], [-0.003, 5.699, 11.965], [2.138, 6.81, 7.514], [9.665, 9.574, 9.825], [6.013, 0.424, 10.347], [6.359, 2.733, 11.773], [2.601, 4.998, 12.349], [9.245, 4.48, 8.222], [2.243, 1.184, 7.905], [7.773, 6.522, 7.589], [8.895, 5.951, 11.74], [2.856, 8.835, 11.231], [9.147, 3.828, 6.714], [1.614, 5.299, 5.455], [6.238, 4.339, 12.163], [8.038, 7.598, 5.253], [1.598, 0.23, 5.502], [6.657, 4.666, 8.849], [1.607, 3.85, 6.26], [4.051, 5.562, 8.772], [10.165, 6.702, 6.618], [6.602, 9.758, 5.732], [6.084, 2.065, 10.28], [1.216, 6.734, 6.179], [3.058, 4.389, 14.907], [6.525, 8.531, 17.678], [4.873, 9.931, 9.651], [2.69, 1.112, 6.335], [5.016, 7.482, 14.593], [2.084, 7.459, 11.678], [7.54, 8.162, 13.312], [3.085, 9.72, 12.554], [10.255, 0.146, 10.954], [8.066, 5.465, 8.77], [4.909, 3.021, 9.629], [4.388, 8.674, 10.559], [8.619, 6.443, 6.217], [5.19, 9.317, 8.103], [2.451, 5.576, 8.527], [8.099, 9.102, 5.882], [5.031, 5.111, 21.698], [3.561, 8.612, 23.085], [2.266, 3.365, 23.46], [0.737, 3.716, 15.933], [4.708, 10.361, 23.511], [6.347, 6.92, 19.749], [8.998, 8.446, 17.84], [7.561, 5.113, 21.508], [4.282, 0.728, 16.142], [6.148, 6.861, 21.989], [0.897, 3.365, 21.986], [1.16, 3.393, 19.888], [9.563, 10.026, 16.156], [0.693, 6.597, 15.998], [0.898, 10.363, 21.983], [-0.213, 6.795, 18.098], [9.959, 3.361, 23.512], [2.373, 1.837, 19.299], [3.991, 8.787, 18.111], [2.267, 10.366, 23.458], [2.265, 6.868, 23.459], [3.561, 1.612, 23.088], [7.71, 5.121, 19.336], [0.826, 4.996, 18.035], [2.424, 5.1, 19.4], [3.106, 2.846, 17.342], [1.119, 6.854, 19.8], [3.698, 3.567, 19.678], [5.281, 10.397, 17.668], [2.311, 8.613, 21.501], [7.027, 10.483, 16.152], [4.706, 6.861, 23.511], [1.001, 8.556, 17.95], [7.516, 6.864, 23.465], [6.437, 3.317, 19.886], [5.057, 3.149, 18.25], [-0.219, 5.114, 21.699], [8.294, 8.081, 14.771], [-0.218, 8.614, 21.698], [9.96, 10.363, 23.511], [8.812, 8.613, 23.091], [1.452, 10.369, 19.75], [8.679, 3.126, 16.032], [4.944, 6.896, 18.091], [8.93, 6.772, 19.684], [-0.127, 10.316, 18.149], [3.56, 5.111, 23.089], [7.561, 1.613, 21.506], [9.035, 10.296, 19.646], [7.518, 3.365, 23.466], [7.563, 8.612, 21.507], [-0.372, 3.203, 17.534], [3.67, 6.799, 19.686], [6.149, 3.364, 21.991], [6.458, 10.258, 19.744], [9.324, 0.698, 14.1], [6.083, 5.019, 17.991], [2.311, 1.614, 21.502], [5.033, 1.614, 21.699], [8.814, 1.612, 23.089], [-0.218, 1.613, 21.695], [0.896, 6.865, 21.985], [2.417, 8.485, 19.38], [4.708, 3.362, 23.515], [6.149, 10.363, 21.988], [7.78, 1.598, 19.389], [5.035, 8.612, 21.698], [8.811, 5.112, 23.092], [7.517, 10.366, 23.464], [7.714, 8.56, 19.468], [2.309, 5.114, 21.504], [9.958, 6.864, 23.513], [0.882, 1.576, 17.895], [7.959, 8.978, 16.36], [7.333, 9.682, 12.874], [3.742, 6.702, 13.953], [3.272, 5.686, 17.509], [1.979, 9.915, 15.121], [8.682, 5.494, 17.463], [7.998, 0.915, 12.909], [0.191, 9.106, 14.253], [8.357, 1.329, 15.646], [3.786, 2.496, 15.64], [7.053, 4.757, 15.826], [5.368, 3.318, 16.132], [4.774, 9.027, 14.833], [6.42, 1.683, 17.924], [4.147, 1.033, 18.878], [3.459, 10.377, 14.319], [8.958, 1.359, 17.668], [1.738, 5.158, 16.246], [8.872, 3.425, 19.219], [7.216, 1.901, 14.266], [3.384, 1.712, 14.033], [6.208, 7.278, 13.46]]}, "notes_on_the_results": {"known_limit": "Where our DFT code holds a lanthanide's 4f shell in the core, it uses pslibrary's PAW files with an added f projector. That projector was set by agreement with VASP, so a repeat in VASP isn't wholly independent. "}, "run_times": ["melt and quench of 2 cells with the learned potential PET-MAD, 64 runs (167 atoms): 2,032 to 8,424 s each on 4 vCPUs (AMD EPYC, Intel Xeon).", "r²SCAN relaxation in our DFT code, 128 runs (167 atoms): 123 to 1,285 s each on 16 vCPUs (AMD EPYC, Intel Xeon).", "HSE06 single point in our DFT code, 4 runs (167 atoms): 502 to 1,219 s each on 16 vCPUs (AMD EPYC, Intel Xeon)."]}